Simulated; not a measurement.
{"formula": "CsNiRhF6", "space_group": "P312", "property": "magnetic ground state among collinear orders", "method": {"name": "r²SCAN+U (U = 2.4 eV on Ni)", "program": "dft", "known_error": "On oxides and halides with a U in our tests, it told rightly whether a magnet has a net moment or is an antiferromagnet in 158 of 184, missed measured ordered moments by 0.3 μB on average, and gave an order to 10 of 11 that really have none. Its competing phases and elements may have used any of our builds. Put on one zero, their energies agreed within 0.13 meV per atom in nine of ten, but about one magnetic run in fifty ended in another state."}, "notes": ["The moments are spins alone, and a site's is that within a sphere whose radius is about 0.4 of its atom's shortest bond.", "In our tests on five chlorides and bromides, the gap in r²SCAN with a U was up to 1.5 eV too narrow. We have tested no fluoride, whose gap may be several eV too narrow."], "caution": "Some of these results are doubtful; see the notes after them.", "values": {"magnetic_order": "ferromagnetic", "kind_of_order_is_decided_in_this_method": false, "net_moment_μB_per_formula_unit": 2.0, "magnetisation_T": 0.14, "site_moments_μB": {"Ni": 1.75}}, "structure": {"cell": {"a": 5.286, "c": 6.654}, "sites": [["Cs", "1a", 0, 0, 0], ["Ni", "1d", "1/3", "2/3", 0.5], ["Rh", "1f", "2/3", "1/3", 0.5], ["F", "6l", 0.3656, 0.0046, 0.6627]], "relaxed_in": "r²SCAN+U (U = 2.4 eV on Ni)", "starting_structure": "a calculated one from the Alexandria database"}, "ground_state": {"method": "r²SCAN+U", "program": "dft", "energy_above_hull_meV_per_atom": 42}, "notes_on_the_results": {"notes": ["The lowest orders that were compared lie within 1 meV per magnetic atom of each other, so in this method the crystal would order only below about 10 K, if at all, unless other pairs of spins couple more strongly.", "The crystal lies 42 meV per atom above another structure of this formula, one built by analogy with a form of CsCuRhF₆, in space group Imma.", "The magnetic order is undecided, since the lowest states are too close to rank with confidence. One of them has opposed spins and no net moment, and the values are for another.", "This is the lowest state found from five collinear starts. With the full k-points, and relaxed only where that promised a gain, the best other state, in which the share of Ni–Ni pairs that are opposed is none at 5.29 Å and all at 6.65 Å, lies within 0.1 meV per Ni of it."]}}